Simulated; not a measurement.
{"formula": "AgRh5Se8", "space_group": "F-43m", "property": "orbital make-up of the electronic states", "method": {"name": "r²SCAN, with Löwdin's projections of the states", "program": "our DFT code", "known_error": "In our tests on 61 crystals, our DFT code and VASP agreed within 0.05 eV on a centre and 1 point on a share nine times in ten, but another choice of orbitals often changes a share by 10 to 60% of itself, and typically moves a centre by 0.1 eV, or by 0.3 for an early metal's d and 0.7 for a metal's p."}, "notes": ["Our DFT code projects the states on free atoms' orbitals, made orthogonal by Löwdin's method, and our own script averages over energy, so counts and shares are approximate.", "A shell's centre is the mean energy of the middle 80% of its filled states, over all its element's atoms, and its marks are the means around their 10% and 90% points. Its count includes its share of the bonds, so a formally empty shell has one too.", "Energies are from the Fermi level, and states are counted down to −12 eV, or −17 for Se 4p. A shell may have gaps between its marks, so its centre is a mean and needn't be a level. Weight in a distant band can pull a mark far out, and the centre too.", "Densities of states are of both spins, and are converged to about 5%, except beside narrow peaks and in dips. Those at the Fermi level are averaged over about 0.1 eV, so beside a steep edge they take in its tail.", "The rest of the states lies in shells that aren't named, such as most elements' outer s, or in no orbital, as between the atoms. Most metals' empty p shells aren't projected on, so their neighbours' counts and shares take in part of that weight.", "These states are calculated without spin–orbit coupling, which would split Se 4p.", "The remaining notes are on the crystal's structure and ground state.", "r²SCAN can give a metal moments that are too large, or that the real one lacks, and can choose the wrong order."], "caution": "The crystal's structure or ground state is in some doubt; see the notes after the results.", "values": {"filled_shells": {"Ag 4d": {"electrons_per_atom": 9.7, "centre_eV": -4.53, "lower_mark_eV": -5.8, "upper_mark_eV": -2.8}, "Rh 4d": {"electrons_per_atom": 8.0, "centre_eV": -2.71, "lower_mark_eV": -5.2, "upper_mark_eV": -1.0}, "Se 4p": {"electrons_per_atom": 4.3, "centre_eV": -3.92, "lower_mark_eV": -6.0, "upper_mark_eV": -1.1}}, "states_at_the_fermi_level_per_eV_per_atom": 0.42, "mean_states_per_eV_per_atom_in_ranges_from_the_fermi_level": {"−1.5 to 0 eV": 0.64, "−0.3 to 0 eV": 0.4, "0 to 0.3 eV": 0.57, "0 to 1.5 eV": 0.36}, "shares_at_the_fermi_level_percent": {"Se 4p": 48, "Rh 4d": 44, "Ag 4d": 1, "the rest": 6}, "states_at_the_fermi_level_per_eV_per_atom_of_its_element": {"Ag 4d": 0.085, "Rh 4d": 0.52, "Se 4p": 0.36}}, "structure": {"cell": {"a": 10.461}, "sites": [["Ag", "4a", 0, 0, 0], ["Rh", "4c", 0.25, 0.25, 0.25], ["Rh", "16e", 0.626, 0.626, 0.626], ["Se", "16e", 0.3848, 0.3848, 0.3848], ["Se", "16e", 0.86, 0.86, 0.86]], "relaxed_in": "r²SCAN", "starting_structure": "a calculated one from the Alexandria database"}, "ground_state": {"method": "r²SCAN", "program": "our DFT code", "energy_above_hull_meV_per_atom": 43, "magnetic_order": "antiferromagnetic"}, "notes_on_the_results": {"notes": ["Within 1.5 eV of the Fermi level the density of states, per eV and atom and averaged over about 0.1 eV, is highest (0.99) at −1.15 eV. Within 1.5 eV of the Fermi level it is lowest (0.023) at +0.75 eV.", "The remaining notes are on the crystal's structure and ground state.", "The ground state leaves out spin–orbit coupling, which is strong on Rh, and can change or remove the moments, and with them the order and any gap."]}, "run_times": {"this_property": ["Our DFT code, r²SCAN single point with density of states (28 atoms, 100 k-points, 567-point k-mesh for the density of states, spin-polarised): 4.8 min on 16 vCPUs (Intel Xeon)."]}}